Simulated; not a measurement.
{"formula": "Pd2Ag5Au4", "space_group": "P2/m", "property": "Mössbauer parameters", "of": {"nucleus": "197Au"}, "method": {"name": "r²SCAN", "program": "dft", "known_error": "Those of linear gold(I) were 11 to 38% too small, and those of square-planar gold(III) up to 1.9 mm/s off, most of all where the measured one is near zero."}, "notes": ["Spin–orbit coupling is left out, which can move the gradients at and beside Au. In our tests it moved some heavy elements' by next to nothing, and Bi's in Bi₂Se₃ by over half.", "Where the asymmetry is near 1, the signs and Vzz's axis say little."], "values": {"sites": {"Au1": {"isomer_shift_mm_per_s": null, "quadrupole_splitting_mm_per_s": 0.91, "Vzz_1e21_V_per_m2": 7.43, "asymmetry": 0.98}, "Au2": {"isomer_shift_mm_per_s": null, "quadrupole_splitting_mm_per_s": 1.6, "Vzz_1e21_V_per_m2": 14.4, "asymmetry": 0.53, "Vzz_axis": "at 84° to its shortest bond (to Pd)"}}}, "structure": {"cell": {"a": 7.294, "b": 2.821, "c": 9.286, "beta": 94.58}, "sites": [["Pd", "2m", 0.4309, 0, 0.3624], ["Ag", "1a", 0, 0, 0], ["Ag", "2m", 0.0557, 0, 0.3079], ["Ag", "2m", 0.3155, 0, 0.8426], ["Au", "2n", 0.2309, 0.5, 0.5664], ["Au", "2n", 0.3179, 0.5, 0.1132]], "relaxed_in": "r²SCAN", "starting_structure": "a calculated one from the Alexandria database"}, "ground_state": {"method": "r²SCAN", "program": "dft", "energy_above_hull_meV_per_atom": 61, "magnetic_order": "none"}, "notes_on_the_results": {"notes": ["The parameters are for atoms at rest. Velocities are for the γ ray of 77.3 keV. The splitting has the sign of eQVzz, for the ground level's tabulated quadrupole moment Q of +547 mb (Stone, IAEA, INDC(NDS)-0833, 2021). A site's number counts its element's sites in the structure's order.", "At Au1 the isomer shift comes out as +0.78 mm/s.", "At Au1 the asymmetry is so near 1 that the quadrupole splitting and Vzz have no sign.", "At Au2 the isomer shift comes out as +1.19 mm/s.", "By Löwdin's projections in the DFT code, Au1's d orbitals hold 9.78 electrons, and dxy + dx²−y² − (dxz + dyz)/2 − dz² is +0.03, with z along the axis of Vzz; Au2's d orbitals hold 9.78 electrons, and dxy + dx²−y² − (dxz + dyz)/2 − dz² is −0.04, with z along the axis of Vzz. These counts move charge from anions to cations, so they compare only between sites with like neighbours, and to about 0.03 electron. A positive imbalance makes Vzz more positive, but uneven p orbitals, which aren't counted, often outweigh it.", "The isomer shift is against a source in Pt, from the density at the nucleus by a straight line that is fitted to the measured shifts of 12 sites. It misses those by nearly a fifth of their range, so the shift isn't given as a value."]}, "run_times": {"this_property": ["r²SCAN single point with electric field gradients (11 atoms, 990 k-points): 21 s on 16 vCPUs (Intel Xeon).", "r²SCAN single point with electric field gradients on a coarser k-mesh as a check (11 atoms, 462 k-points): 1.9 min on 4 vCPUs (Intel Xeon).", "r²SCAN single point (11 atoms, 462 k-points): 28 s on 16 vCPUs (Intel Xeon).", "Together these used 21 vCPU-minutes."]}}